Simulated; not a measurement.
{"formula": "MnRhSn", "space_group": "P6_3/mmc", "property": "magnetic ground state among collinear orders", "method": {"name": "r²SCAN", "program": "dft", "known_error": "On metals of V to Ni other than oxides and halides in our tests, it told rightly whether a magnet has a net moment or is an antiferromagnet in 82 of 96, made strong magnets' net moments 14% too large on average, and gave moments to 13 of 22 that have no magnetic order. Its competing phases and elements may have used any of our builds. Put on one zero, their energies agreed within 0.13 meV per atom in nine of ten, but about one magnetic run in fifty ended in another state."}, "notes": ["The moments are spins alone, and a site's is that within a sphere whose radius is about 0.4 of its atom's shortest bond.", "The values with spin–orbit coupling rest on a further run, with no atom moved and the spins started along c. All the others leave it out.", "The polarisation is averaged over about 0.1 eV.", "Moments that are too large can reverse the polarisation's sign, as they do in iron.", "In our tests r²SCAN made most magnetic metals' net moments too large, a few by over half. A weak moment can be several times too large, and even a large one may not be real.", "r²SCAN's large moments on Mn made several metals' volumes over 5% too large in our tests."], "caution": "Some of these results are doubtful; see the notes after them.", "structure": {"cell": {"a": 4.521, "c": 5.63}, "sites": [["Mn", "2a", 0, 0, 0], ["Rh", "2c", "1/3", "2/3", 0.25], ["Sn", "2d", "1/3", "2/3", 0.75]], "relaxed_in": "r²SCAN", "starting_structure": "a calculated one from the Alexandria database"}, "values": {"magnetic_order": "ferromagnetic", "kind_of_order_is_decided_in_this_method": true, "net_moment_μB_per_formula_unit": 4.11, "magnetisation_T": 0.96, "site_moments_μB": {"Mn": 4.03, "Rh": 0.17, "Sn": -0.06}, "spin_polarisation_at_fermi_level_percent": 4, "with_spin_orbit": {"sizes_of_spin_moments_μB": {"Mn": 4.05, "Rh": 0.22}, "net_spin_moment_μB_per_formula_unit": 4.2}, "without_it_on_the_same_k_points": {"sizes_of_spin_moments_μB": {"Mn": 4.05, "Rh": 0.22}, "net_spin_moment_μB_per_formula_unit": 4.2}, "list_of_orders": [{"order": "parallel spins", "energy_meV_per_magnetic_atom": 0}, {"order": "spins opposed in none of the Mn–Mn pairs at 2.81 Å and 1/3 at 4.53 Å", "energy_meV_per_magnetic_atom": 18.8}, {"order": "spins opposed in half of the Mn–Mn pairs at 2.81 Å and none at 4.53 Å", "energy_meV_per_magnetic_atom": 37}, {"order": "spins opposed in none of the Mn–Mn pairs at 2.81 Å and 2/3 at 4.53 Å", "energy_meV_per_magnetic_atom": 58}, {"order": "spins opposed in all of the Mn–Mn pairs at 2.81 Å and none at 4.53 Å", "energy_meV_per_magnetic_atom": 99}]}, "ground_state": {"method": "r²SCAN", "program": "dft", "energy_above_hull_meV_per_atom": 27}, "notes_on_the_results": {"notes": ["By their coarse meshes of k-points, the list's energies can be several meV off.", "Learned potentials relaxed some other structures of this formula and put them higher, and DFT didn't calculate them, so one may still be lower.", "This is the lowest state found from seven collinear starts. The list's distances and energies, per Mn, are from rougher runs with fewer k-points, on the structure relaxed from parallel spins. With the two compared states relaxed and with the full k-points, the best other state of short period (spins opposed in none of the pairs at 2.81 Å and 2/3 at 4.53 Å) lies 50 meV per Mn higher. An order that turns over less often, as with two layers up and two down, or unevenly, as with one spin in four, lies closer to parallel spins, at +18.9 meV per Mn with the full k-points, but isn't counted as the best other state. At least one more order whose period is longer than the shortest in its direction lies closer too, and isn't counted either. The list leaves out further states, from +93 up."]}}